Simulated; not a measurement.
{"formula": "C24H16Cu4N30", "space_group": "P-1", "property": "Bader charges", "method": {"name": "r²SCAN+rVV10, with Bader's analysis of the density", "program": "our DFT code", "known_error": "In our tests on over 100 crystals, our DFT code's and VASP's mean charges of an element differed by 0.01 e in the median, and by about 0.3 e at most, in perchlorates, where our DFT code's match a calculation with all the electrons."}, "notes": ["Sites are numbered by element in the order of the structure's list, and are given only where an element's atoms differ by 0.05 e or more.", "A Bader charge is not an oxidation state: in a salt it's usually smaller, and in an alloy it also counts how the atoms share the space.", "Our own script averages the atoms' charges, and gives any maximum of the density on a bond between two like atoms of a non-metal or metalloid to those atoms.", "The remaining notes are on the crystal's structure and ground state.", "r²SCAN makes azides too stable beside N₂. So an azide can seem stable though the real one would release energy by giving off N₂.", "Without a U, the gap in r²SCAN+rVV10 of a compound with moments on an open d shell can be several times too narrow.", "r²SCAN+rVV10 can choose the wrong magnetic order, or give one to a crystal that really has none."], "caution": "The crystal's structure or ground state is in some doubt; see the notes after the results.", "values": {"mean_charges_e": {"Cu": 1.13, "C": 0.28, "N": -0.43, "H": 0.11}, "charges_of_unlike_sites_e": {"C1": 0.6, "C2": 0.0, "C3": 0.53, "C4": -0.01, "C5": 0.59, "C6": 0.01, "C7": 0.55, "C8": 0.52, "C9": 0.0, "C10": 0.0, "C11": 0.56, "C12": -0.01, "N1": -0.24, "N2": -0.08, "N3": -0.33, "N4": -0.4, "N5": -1.29, "N6": -0.32, "N7": -1.3, "N8": -0.15, "N9": -0.19, "N10": -0.23, "N11": -0.02, "N12": -0.23, "N13": -1.3, "N14": -0.11, "N15": -0.3}, "mean_basin_volumes_Å3": {"Cu": 10.6, "C": 9.8, "N": 13.6, "H": 6.0}}, "structure": {"cell": {"a": 7.861, "b": 9.385, "c": 11.688, "alpha": 72.43, "beta": 84.32, "gamma": 75.16}, "sites": [["Cu", "2i", 0.0339, 0.0494, 0.3639], ["Cu", "2i", 0.3278, 0.9263, 0.8165], ["C", "2i", 0.0257, 0.1126, 0.8971], ["C", "2i", 0.0334, 0.3769, 0.7551], ["C", "2i", 0.085, 0.2172, 0.7881], ["C", "2i", 0.1012, 0.4598, 0.6488], ["C", "2i", 0.1311, 0.8667, 0.0342], ["C", "2i", 0.2193, 0.3816, 0.5791], ["C", "2i", 0.2722, 0.2222, 0.6208], ["C", "2i", 0.2954, 0.7449, 0.0587], ["C", "2i", 0.3492, 0.6488, 0.1718], ["C", "2i", 0.3664, 0.432, 0.9136], ["C", "2i", 0.4298, 0.3371, 0.0244], ["C", "2i", 0.4794, 0.4405, 0.8143], ["N", "2i", 0.0284, 0.7417, 0.8555], ["N", "2i", 0.0397, 0.3158, 0.0567], ["N", "2i", 0.1075, 0.7978, 0.7676], ["N", "2i", 0.15, 0.9076, 0.5142], ["N", "2i", 0.146, 0.9797, 0.9342], ["N", "2i", 0.1915, 0.9332, 0.2676], ["N", "2i", 0.2083, 0.1427, 0.7231], ["N", "2i", 0.2288, 0.2449, 0.325], ["N", "2i", 0.2656, 0.7934, 0.5205], ["N", "2i", 0.3092, 0.9681, 0.2017], ["N", "2i", 0.3772, 0.686, 0.5252], ["N", "2i", 0.3774, 0.185, 0.3191], ["N", "2i", 0.4062, 0.7486, 0.9619], ["N", "2i", 0.4247, 0.9915, 0.1345], ["N", "2i", 0.4711, 0.8782, 0.6815], ["H", "2i", 0.055, 0.5641, 0.1878], ["H", "2i", 0.061, 0.5843, 0.6223], ["H", "2i", 0.2301, 0.4945, 0.9078], ["H", "2i", 0.2758, 0.4415, 0.4962], ["H", "2i", 0.2626, 0.6511, 0.2491], ["H", "2i", 0.3696, 0.1548, 0.5733], ["H", "2i", 0.345, 0.3275, 0.1038], ["H", "2i", 0.4349, 0.5136, 0.7261]], "relaxed_in": "r²SCAN+rVV10", "starting_structure": "a measured one from the Crystallography Open Database"}, "ground_state": {"method": "r²SCAN+rVV10", "program": "our DFT code", "energy_above_hull_meV_per_atom": 385, "magnetic_order": "ferromagnetic", "kind_of_order_is_decided_in_this_method": false}, "notes_on_the_results": {"notes": ["The remaining notes are on the crystal's structure and ground state.", "Its volume ends 6% smaller than in the measured structure from which it began. The calculation leaves out thermal and zero-point expansion.", "The magnetic order is undecided, since the lowest states are too close to rank with confidence."]}, "run_times": {"this_property": ["Our DFT code, r²SCAN+rVV10 single point with Bader charges (74 atoms, 64 k-points, spin-polarised): 2.6 min on 16 vCPUs (AMD EPYC)."]}}